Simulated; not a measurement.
{"formula": "Nd2CuO4", "space_group": "I4/mmm", "property": "the optical frequencies, with the atoms that move in each", "method": {"name": "lattice dynamics at Γ, starting from the crystal as relaxed in r²SCAN", "program": "our DFT code", "run_in": "r²SCAN", "as_run": ["Our DFT code calculated the vibrations at Γ from displacements in r²SCAN, for the relaxed crystal, in its magnetic order and averaged over that order's domains."], "in_general": "The harmonic frequencies at the zone centre of the primitive cell are calculated in the ground state's own method and magnetic order, for a metal or an insulator. They leave out the longitudinal shift, anharmonicity and the rest of the zone, so they can't show that a crystal is stable. Against 15 or more crystals' measurements, r²SCAN's and HSE06's highest frequency was typically 2 or 3% off, more if soft. Our DFT code gives the force constants, or VASP the forces on displaced atoms, from which our own scripts take them. The scripts impose the crystal's symmetry and the acoustic sum rule, and find the modes.", "caveats": ["Our PAW files hold the 4f electrons of Nd in the core, as those of a trivalent ion, so its 4f moments and levels are left out unless a method treats that shell by name."]}, "notes": ["Our DFT code calculated the vibrations at Γ from displacements in r²SCAN, for the relaxed crystal, in its magnetic order and averaged over that order's domains."], "structure": {"cell": {"a": 3.949, "c": 12.269}, "sites": [["Nd", "4e", 0, 0, 0.3511], ["Cu", "2a", 0, 0, 0], ["O", "4c", 0, 0.5, 0], ["O", "4d", 0, 0.5, 0.25]], "relaxed_in": "r²SCAN", "starting_structure": "a measured one from the Crystallography Open Database"}, "values": {"lowest_optical_vibration_at_Γ_in_cm⁻¹": 123, "highest_vibration_at_Γ_without_the_longitudinal_shift_in_cm⁻¹": 513}, "notes_on_the_results": {"notes": ["Optical vibrations at Γ in cm⁻¹, each with the element that has the largest share of its kinetic energy: 123 (×2, 53% Cu), 124 (×2, 99% Nd), 135 (76% Cu), 231 (100% Nd), 273 (100% O), 273 (84% O), 292 (×2, 80% O), 347 (100% O), 364 (×2, 89% O), 488 (×2, 90% O), 511 (97% O), 513 (×2, 99% O). In a polar crystal these are the transverse frequencies.", "Each element's frequency in cm⁻¹, if one of its atoms moved in every primitive cell, all in step, with the other atoms held, as a root mean square over sites and directions: Nd 149, Cu 205 and O 392. That leaves out the forces between an atom and its own copies, the nearest 3.9 Å away, so an atom that moved alone could be far faster. The root mean square of all the frequencies at Γ, with the three acoustic ones as zero, is 316 cm⁻¹."]}, "run_times": {"this_calculation": ["Our DFT code, r²SCAN finite-difference Γ-point phonons with their ground state (14 atoms, 128 k-points, spin-polarised): 8.7 min on 16 vCPUs (Intel Xeon)."]}}